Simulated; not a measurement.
{"film": "amorphous In–Ga oxide (In:Ga = 1:5)", "defect": "an oxygen vacancy", "series": "Oxygen vacancies in amorphous In–Ga oxide (In:Ga = 1:5), from site to site", "method": "Plane-wave PAW DFT in our DFT code, at the one k-point (¼, ¼, ¼) and at the film's own fixed lattice. r²SCAN found the structures, with the middle of a smooth cutoff at 330 eV in the searches and then at 540 eV. HSE06, DD-PBE0 and HISS are single points at those structures, at 510 eV. DD-PBE0 has 1/ε∞ = 0.298 of exact exchange, by the film's calculated ε∞, and HISS is a double range-separated hybrid. An even number of electrons was relaxed without spin, and then tested for a lower magnetic state in r²SCAN, but in the hybrids only at saddles with a narrow gap. \"HSE06, relaxed\" is no single point, but has each structure converged again in HSE06. At each charge DFT relaxed starting structures about the site, and for a full shell that stayed there a learned potential proposed more. The lowest form at the site was taken, which needn't be the lowest in the cell. Where hops were searched, it then settled, step by step, into any lower minimum that it reaches with its electrons kept, either over less than 0.2 eV or, if that minimum is no hop away, by a way no higher than its lowest hop. Values are for the settled form unless they say otherwise. A vacancy lies at that O site of the perfect film which is left over when all O are matched to those by the least movement, so it can move while trapped electrons stay on some of the same metals. An ionised one often settles at another site, and its main level then includes that move. Annealing, which wasn't done, would let an ionised one find lower sites and the glass close up further about it, and so raise its levels. A formation energy has the Fermi level at the conduction edge, counts O from ½O₂ and H from ½H₂ at rest, and has Kumagai and Oba's correction for a charge's images. A level (q/q′) is the Fermi level at which those charges tie. Levels are counted from the same method's conduction edge in the perfect cell, with its atoms at rest, so a negative one is in the gap and a positive one in the band. That edge is at Γ, from a 2×2×2 mesh. Electrons that spread over more than a quarter of the atoms are the band's, and give no value. Atoms' shares and charges, lengths and harmonic wavenumbers are r²SCAN's. A free energy adds the ideal gas and three modes for each atom that comes or goes, and no other change in the film's vibrations or edges. To see whether the glass itself had relaxed, each full shell's form was undone, with any missing O put back in the best of up to 25 holes. A form one hop away wasn't, and may include such a gain. It's the end of one of the lowest few hops, and others may end lower. In, Ga and Zn count as bonded to O within 2.65, 2.35 and 2.5 Å, and to H within 2.45, 2.2 and 2.25. A bond to O is broken or made if it passes that by 0.15 Å on both sides. Coordinates are in Å from the O, the vacant site, the H or the middle of two H.", "film's_making": "The film is modelled by 8 cubic, periodic and stoichiometric cells of 180 atoms, with no surface and no hydrogen of their own. A learned potential cooled each from a melt, at 10 K/ps from 1,900 to 700 K, at no pressure. r²SCAN relaxed the cells to zero pressure, though a cube keeps a shear stress of about 1 GPa, and aged them: it put a vacancy (neutral, and +2) or a proton at each O, or a hydride beside each metal atom, relaxed, undid that and relaxed again, and kept any form that was over 0.04 eV lower with no O–O or metal–metal bond. A wider search can still find lower ones. A sputtered or ALD film isn't made so, and its structure may differ.", "known_errors": "At 34 sites r²SCAN's search was repeated with twice the effort and another seed. Of their 60 forms, 49 kept their energy within 0.05 eV. Seven came out lower, by up to 0.4 eV (about 30% of r²SCAN's gap), and four higher, by up to 0.75. Forms in five compositions were relaxed again in cells eight times as large, in r²SCAN at the lower cutoff and with no new search. Some bare vacancies then gave their electrons to the band, and fell by 0.4 to 1.5 eV (30% of r²SCAN's gap or more), so the small cell can hold forms that a film wouldn't. They were all three neutral ones whose filled level lay within 0.3 eV of the conduction edge, three of 13 from there to 0.7, and seven of nine at +1 within 0.6, but none of 13 deeper forms. With electrons kept at the defect, 39 levels moved by 0.05 eV (root mean square; 4% of that gap), and 81 formation energies by 0.06, but 20 others, in which more than five atoms move over 0.5 Å, by 0.18 (15%). At the same structures, 16 r²SCAN levels differed in VASP by 0.04 eV, and 40 formation energies by 0.07 (root mean squares; 3 and 5% of the gap). From each method's conduction edge, 29 levels lay on average 0.57 eV higher in r²SCAN than in the RPA with G₀W₀'s edge, and 0.40 higher in HSE06 (19 and 14% of G₀W₀'s gap). DD-PBE0's and HISS's differed from the RPA's by 2 and 5% of it (root mean squares), though their gaps are 17% wider. Where the ionised vacancy barely stays at its site, how far it settles depends on the search. ", "lab_check": "We found no measured thermodynamic level or formation energy of this defect in an amorphous film, so those and their trends with composition are unchecked. In crystalline ZnO, each method makes the vacancy deep, with no stable +1 charge, as is observed. Its filled level's depth there was 32% (1.0 eV) less than its absorption peak's energy in HSE06, which misses our bar of 0.8 eV, and 9 to 11% less in DD-PBE0 and HISS. With no bar set, 53 neutral vacancies' filled levels in amorphous InGaZnO₄ were compared with the mean optical depths of states in two sorts of transistor, which were put down to vacancies only by comparison with DFT. On average HSE06's were 17 and 31% too shallow, DD-PBE0's 36 and 13% too deep, and HISS's within 15%. HSE06's gap of amorphous InGaZnO₄ is 21% under measured ones, and DD-PBE0's and HISS's are 8 to 9% over.", "cell": {"atoms": "In12 Ga60 O108", "side_Å": 12.94, "film's_density_g/cm³": 5.5}, "site": "cell 7, site 94 (Ga3), an O that was chosen at random, apart from its cell's others", "that_O_in_the_perfect_film": {"its_metals_(and_how_many_O_each_has)": "Ga at 1.83 Å (5 O), Ga at 1.95 Å (6 O), Ga at 1.95 Å (5 O)", "Bader_charge_e": -1.33, "electron's_potential_energy_over_the_mean_at_O_eV": 0.34, "atoms_within_3.5_Å_xyz": "O 0.00 0.00 0.00; Ga -1.00 -1.25 -0.90; Ga -0.69 1.71 0.65; Ga 1.80 0.36 0.67; O 0.95 1.68 1.73; O 0.21 2.72 -0.74; O 2.54 0.62 -1.09; O 0.08 -2.72 -0.84; O -1.87 0.76 2.01; O -2.35 1.59 -0.41; O -0.23 -0.92 -2.87; O 2.27 -1.00 1.91; O -2.04 -2.27 0.83; O -2.84 -1.21 -1.37"}, "cell's_gap_eV": {"r²SCAN": 2.04, "HSE06": 3.14, "DD-PBE0": 4.32, "HISS": 4.13, "HSE06, relaxed": 3.17}, "calculated_static_permittivity_in_the_correction": 11.8, "charges": [{"charge": "+2", "starting_structures": "28, of which 7 went to another place or bonding", "has_settled_at_another_O_site": {"its_metals_(and_how_many_O_each_has)": "Ga at 1.84 Å (5 O), Ga at 1.84 Å (5 O), Ga at 1.98 Å (6 O)", "Bader_charge_e": -1.34, "electron's_potential_energy_over_the_mean_at_O_eV": 0.6}, "from_the_chosen_site_Å": 4.65, "film's_change": {"furthest_move": "O by 2.78 Å", "move_over_0.5_Å": "3 O", "bonds_broken": "4 Ga–O", "bonds_made": "4 Ga–O"}, "atoms_within_3.5_Å_xyz": "Ga 1.90 -0.67 -0.11; Ga -1.22 0.01 -1.63; O -0.99 -0.87 1.75; O 1.83 0.81 0.93; O -2.24 0.30 -0.07; Ga -1.44 0.99 1.54; O -0.73 2.39 0.30; O 1.23 -2.36 -0.29; O -1.16 -1.79 -1.84; O -0.15 1.16 -2.59; Ga 1.07 2.50 0.83; O 2.17 -0.20 -1.87; Ga -2.51 -1.49 0.61; O -0.06 1.61 2.65; Ga 1.68 1.46 -2.51; Ga -0.38 -3.26 -0.80", "formation_energy_eV": {"r²SCAN": 3.72, "HSE06": 3.97, "DD-PBE0": 5.03, "HISS": 5.03, "HSE06, relaxed": 4.03}, "of_which_the_images'_correction_in_r²SCAN_eV": 0.51, "a_lower_form_one_hop_away": {"hop": "the vacancy moves", "barrier_in_r²SCAN_eV": 0.38, "formation_energy_eV": {"r²SCAN": 3.2, "HSE06": 3.4, "DD-PBE0": 4.41, "HISS": 4.3, "HSE06, relaxed": 3.46}}, "formation_energy_at_the_chosen_site,_before_it_settles_eV": {"r²SCAN": 4.06, "HSE06": 4.29, "DD-PBE0": 5.29, "HISS": 5.17, "HSE06, relaxed": 4.35}}, {"charge": "+1", "starting_structures": "3, of which 3 gave electrons to the conduction band", "no_form": "r²SCAN found none here, and the hybrids weren't tried."}, {"charge": "0", "starting_structures": "28, of which 3 gave electrons to the conduction band", "trapped_electrons": {"of_the_highest_filled_level": "Ga with 3 O has 36% (and gains 1.00 e), Ga with 5 O has 7% (and gains 0.16 e)", "closest_of_those_metals": "Ga–Ga at 2.99 Å, against 3.35 in the perfect film"}, "film's_change": {"furthest_move": "Ga by 0.38 Å", "bonds_broken": "1 Ga–O"}, "atoms_within_3.5_Å_xyz": "Ga -0.93 -1.02 -0.60; Ga -0.75 1.69 0.65; Ga 1.95 0.44 0.74; O 0.89 1.58 1.73; O 2.41 0.58 -1.06; O 0.20 2.65 -0.71; O 0.05 -2.63 -0.82; O -1.85 0.72 2.00; O -2.40 1.64 -0.39; O 2.29 -1.01 1.89; O -0.13 -0.93 -2.99; O -2.05 -2.29 0.85; O -2.85 -1.21 -1.34; In 2.09 -0.87 -2.66", "trapped_electrons'_Kohn–Sham_level_eV": {"r²SCAN": -0.94, "HSE06": -1.51, "DD-PBE0": -2.52, "HISS": -2.01, "HSE06, relaxed": -1.61}, "formation_energy_eV": {"r²SCAN": 4.5, "HSE06": 4.29, "DD-PBE0": 4.37, "HISS": 4.67, "HSE06, relaxed": 4.29}, "a_lower_form_one_hop_away": {"hop": "the vacancy moves", "barrier_in_r²SCAN_eV": 0.57, "formation_energy_eV": {"r²SCAN": 4.26, "HSE06": 4.08, "DD-PBE0": 4.2, "HISS": 4.56, "HSE06, relaxed": 4.08}}}], "level_(+2/0)_from_the_conduction_edge_eV": {"r²SCAN": 0.39, "HSE06": 0.16, "DD-PBE0": -0.33, "HISS": -0.18, "HSE06, relaxed": 0.13}, "that_level_with_the_lower_forms_one_hop_away_eV": {"r²SCAN": 0.53, "HSE06": 0.34, "DD-PBE0": -0.11, "HISS": 0.13, "HSE06, relaxed": 0.31}, "stable_charge_at_the_conduction_edge,_before_any_hop": {"r²SCAN": "+2", "HSE06": "+2", "DD-PBE0": "0", "HISS": "0", "HSE06, relaxed": "+2"}, "those_methods_agree_on_it": false, "levels_with_every_charge_at_the_chosen_site_eV": {"(+2/0)": {"r²SCAN": 0.22, "HSE06": 0.0, "DD-PBE0": -0.46, "HISS": -0.25, "HSE06, relaxed": -0.03}}, "repeats": [{"method": "Exact exchange with RPA correlation in our DFT code, on r²SCAN's orbitals, with a screening cutoff of 200 eV and at the same k-point and structures. The program warns of so coarse a mesh, but in one InGaZnO₄ cell a 2×2×2 one moved a level and two barriers by under 0.01 eV (about 1% of a barrier). The gap and the edge are G₀W₀'s, on r²SCAN, with a 2×2×2 mesh and a screening cutoff of 100 eV, and the images' correction is r²SCAN's.", "cell's_gap_eV": 3.72, "level_(+2/0)_from_the_conduction_edge_eV": -0.25}], "notes": ["In HISS, the other charge is the stable one after that hop."], "note_on_the_runs": "A run of rough relaxations has up to four, with the time of all and the steps of the longest.", "run_times": ["rough r²SCAN relaxations of a search, in our DFT code, 21 runs (179 to 180 atoms): 95 to 2,155 s each on 4 vCPUs (AMD EPYC, Intel Xeon).", "relaxations with a learned potential, and not DFT, 2 runs (179 atoms): 4 to 5 s each on one shared H100.", "r²SCAN relaxation and single point, in our DFT code, 3 runs (179 atoms): 173 to 415 s each on 8 vCPUs (AMD EPYC, Intel Xeon).", "single points in HSE06, DD-PBE0, HISS, with the search for lower states, in our DFT code, 3 runs (179 atoms): 42 to 77 s each on one H100.", "HSE06 relaxation and single point, in our DFT code, 3 runs (179 atoms): 23 to 26 s each on one H100.", "the molecule O₂ in each method, in our DFT code (2 atoms): 52 s on one H200.", "r²SCAN force constants by finite differences, in our DFT code (180 atoms): 279 s on 8 vCPUs (Intel Xeon).", "single point with r²SCAN, then GW, in our DFT code (180 atoms): 47 s on one H100.", "single point with r²SCAN, then the RPA, in our DFT code, 2 runs (179 atoms): 95 to 96 s each on one H100.", "rough r²SCAN relaxations of a search, in our DFT code (180 atoms): 9 s on one H200.", "r²SCAN relaxation and single point, in our DFT code (180 atoms): 15 s on one H200.", "single points in HSE06, DD-PBE0, HISS, with the search for lower states, in our DFT code (180 atoms): 36 s on one H200.", "HSE06 relaxation and single point, in our DFT code (180 atoms): 20 s on one H200.", "single points in r²SCAN, HSE06, DD-PBE0, HISS, with the search for lower states, in our DFT code (180 atoms): 120 s on one H200.", "single points in HSE06, with the search for lower states, in our DFT code (180 atoms): 35 s on one H200."]}